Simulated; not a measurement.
{"fragment": "cyclo[C(CH)CHCHCHCH]", "formula": "C6H5", "face": "Rh(211)", "about": "Part of a network of reactions for the thermal atomic layer deposition of Rh on itself. The slab was cut from the crystal at rev-vdW-DF2's lattice (a = 3.811 Å), and is 8.4 Å thick, with its lowest 50% of atoms held. It has (111) terraces three atoms wide, between (100) steps. In rev-vdW-DF2's tests of this slab with Cl, CO and an adatom, a finer k-mesh than the energies' moved an energy of adsorption by up to 0.02 eV (1.3%), a wider cell (where the site was the same) by 0.006 eV (0.4%), and more held layers by 0.03 eV (1.7%), where the percentages are of those energies' mean size. The clean slab has no moment in rev-vdW-DF2, but r²SCAN+rVV10 has a magnetic state that is 2 meV an atom lower, which isn't used.", "method": "Plane-wave PAW DFT. rev-vdW-DF2 made the structures and vibrations, from starts that learned potentials proposed, and r²SCAN+rVV10, optB88-vdW and RPBE are single points on those structures. optB88-vdW is close kin to rev-vdW-DF2, so their agreement shows little, and RPBE has no dispersion, so it binds large fragments too weakly. A star marks what is adsorbed. Each fragment is alone in its cell on a clean face, where a film that grows is crowded and rough. Energies are electronic, with no zero-point energy unless they say so. The slab is Rh72, with its lowest 36 atoms held, in a cell of 1.07 nm² by 25 Å, with a dipole correction. Its k-mesh is 2×2 shifted for structures and 3×3 for energies, which are extrapolated from a Gaussian smearing of 0.2 eV. Each energy had a search for lower electronic states. rev-vdW-DF2's also tested for a magnet, and the other methods have spin only where it found one. Free molecules and solids were relaxed in rev-vdW-DF2 too, in cells and meshes of their own, and each method has one cutoff for them and the slab. Atoms count as bonded within 1.22 times the sum of their covalent radii plus 0.1 Å, and hollows of different stacking aren't told apart. Wavenumbers are with the slab held still, so by the reduced mass the stretch of a bond to one of its atoms is too low, by up to about half where that atom is much the lighter.", "search": "The learned potential PET-MAD relaxed 112 starts, which were made by docking it at random sites. It then tried 96 changes to the lowest. Another learned potential relaxed 144 more starts. DFT relaxed 5 of the proposed structures.", "known_errors": ["Against 9 binding energies of H, O and small molecules on Ru, Rh and Ir, derived from measurements, the mean absolute error was 0.33 eV (29% of the mean size) in rev-vdW-DF2, 0.49 (43%) in r²SCAN+rVV10, 0.33 (29%) in optB88-vdW and 0.29 (25%) in RPBE. In rev-vdW-DF2, all of them were too strong. RPBE's error is mostly that of NH₃ and two alkanes, which it binds too weakly or not at all. In rev-vdW-DF2, 7 differences between them of over 0.2 eV (0.61 on average) were 25% off, and 100% had the right sign. So rev-vdW-DF2 missed our pass mark (0.2 eV and 25%, with differences under 50% off and 85% right in sign). Trends between faces are barely tested. No measured case had a halogen, a precursor or a large ligand, or was on Mo or a compound.", "A random 75 early fragments were searched again, about three times as hard and from another seed. In rev-vdW-DF2 that found a state over 0.1 eV lower (3% of a mean formation energy) in 6 of them, by at most 0.8 eV. The larger ones among them had had about 50 to 65 starts on PET-MAD, where later ones have 112."], "first_starts_that_became_something_else_on_PET-MAD": {"cyclo[C(CH)CHCCHCH]* + H*": 2, "cyclo[CCHCHCHCHCH]*": 1, "cyclo[C(CH)CCHCHCH]* + H*": 1}, "formation_energy_eV": {"reaction": "6 CH4(g) → cyclo[C(CH)CHCHCHCH]* + 9.5 H2(g)", "rev-vdW-DF2": 5.0, "r²SCAN+rVV10": 5.56, "optB88-vdW": 5.16, "RPBE": 7.29, "range": "2.29 eV, 40% of their mean size (0.56 eV without RPBE)", "signs": "agree"}, "in_rev-vdW-DF2": {"bonded": "C to 3 Rh; C to 1 Rh (×5)", "bonds_to_the_slab_Å": {"C1–Rh(s)": [2.01, 2.12, 2.42], "C3–Rh(s)": [2.48], "C4–Rh(s)": [2.15], "C6–Rh(s)": [2.18], "C8–Rh(s)": [2.26], "C10–Rh(s)": [2.11]}, "own_bonds_Å": {"C1–H2": 1.14, "C1–C3": 1.44, "C3–C4": 1.48, "C4–C6": 1.44, "C6–C8": 1.46, "C3–C10": 1.46, "C8–C10": 1.43}, "bader_charge_e": -0.36, "bader_charges_e": {"C1": -0.26, "C3": -0.04, "C4": -0.09, "C6": -0.09, "C8": -0.08, "C10": -0.1}, "work_function_eV": {"clean": 5.15, "with_it": 4.46}, "d_band_centre_of_the_bonded_atoms_when_clean_eV": -1.76, "largest_move_of_a_slab_atom_Å": 0.12, "wavenumbers_cm-1": "104 118 218 272 312 366 384 514 559 598 652 707 734 757 760 788 842 875 964 986 1024 1092 1200 1220 1248 1296 1349 1357 2488 3079 3081 3098 3132", "poses_and_their_eV_above_it_on_the_structures_mesh": [["C to 3 Rh; C to 1 Rh (×5)", 0.0], ["C to 2 Rh; C to 1 Rh (×5)", 0.02], ["C to 2 Rh; C to 1 Rh (×5)", 0.11], ["C to 2 Rh; C to 1 Rh (×5)", 0.16], ["C to 3 Rh; H to 1 Rh; C to 1 Rh (×5)", 0.17]], "structure_Å": "C1 0.00 0.00 0.55; H2 0.99 -0.25 1.05; C3 -1.08 -0.66 1.23; C4 -2.45 -0.14 1.48; H5 -2.62 0.93 1.59; C6 -3.20 -1.19 2.13; H7 -4.09 -1.04 2.74; C8 -2.32 -2.34 2.28; H9 -2.56 -3.23 2.86; C10 -0.99 -1.97 1.89; H11 -0.05 -2.45 2.17; Rh(s) -0.39 -0.94 -1.31; Rh(s) 2.08 -0.09 -0.68; Rh(s) -0.05 1.64 -0.61; Rh(s) -1.82 -2.74 0.11; Rh(s) -3.84 -0.93 0.06"}, "run_times": ["a search for a fragment's poses with the learned potential PET-MAD (83 atoms): 528 s on 16 vCPUs (AMD EPYC).", "relaxations with a learned potential, and not DFT (83 atoms): 18 s on one shared H100.", "rev-vdW-DF2 relaxation of a slab, 6 runs (72 to 83 atoms): 34 to 274 s each on 16 vCPUs (AMD EPYC, Intel Xeon).", "rev-vdW-DF2 single point on a slab, with a search for lower electronic states, 4 runs (72 to 83 atoms): 25 to 540 s each on 16 vCPUs (AMD EPYC).", "r²SCAN+rVV10 single point on a slab, with a search for lower electronic states, 2 runs (72 to 83 atoms): 122 to 176 s each on 16 vCPUs (AMD EPYC).", "optB88-vdW single point on a slab, with a search for lower electronic states, 2 runs (72 to 83 atoms): 38 to 129 s each on 16 vCPUs (AMD EPYC, Intel Xeon).", "RPBE single point on a slab, with a search for lower electronic states, 2 runs (72 to 83 atoms): 29 to 129 s each on 16 vCPUs (AMD EPYC, Intel Xeon).", "rev-vdW-DF2 force constants of an adsorbate by finite differences in the DFT code, 2 runs (83 atoms): 484 to 839 s each on 16 vCPUs (AMD EPYC, Intel Xeon)."]}